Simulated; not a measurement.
{"formula": "Y2TaMnSi2", "space_group": "P-4m2", "property": "electric field gradients and quadrupole couplings", "method": {"name": "r²SCAN", "program": "dft", "known_error": "In our tests on 74 crystals, none a known magnet or with a U, 83 quadrupole couplings lay typically 10% from the measured ones, but small ones can be far off, and in four salts with nearly degenerate d orbitals Fe's Mössbauer splittings were mostly 1.6 to 3 times too large."}, "notes": ["The gradients are for atoms at rest. Vzz is the tensor's principal value of largest size. A coupling is the size of eQVzz/h, for the isotope's tabulated quadrupole moment Q (Stone, IAEA, INDC(NDS)-0833, 2021).", "Spin–orbit coupling is left out, which can move the gradients at and beside Ta. In our tests it moved some heavy elements' by next to nothing, and Bi's in Bi₂Se₃ by over half.", "The gradients are those of the magnetic state, whose order, uneven filling of the orbitals or slight distortion can give a site a gradient or an asymmetry that the structure's symmetry forbids. Where it makes a site's atoms differ, the largest is given. An NQR line leaves out the hyperfine field of that order, which would split it.", "The remaining notes are on the crystal's structure and ground state.", "r²SCAN can give a metal moments that are too large, or that the real one lacks, and can choose the wrong order."], "caution": "Some of these results are doubtful; see the notes after them.", "values": {"sites": {"Y": {"Vzz_1e21_V_per_m2": -1.78, "asymmetry": 0.87}, "Ta": {"Vzz_1e21_V_per_m2": -6.26, "asymmetry": 0.0, "isotope": "181Ta", "quadrupole_coupling_size_MHz": 480, "highest_NQR_line_MHz": 103}, "Mn": {"Vzz_1e21_V_per_m2": 4.36, "asymmetry": 0.0, "Vzz_axis": "along c", "isotope": "55Mn", "quadrupole_coupling_size_MHz": 34.8, "highest_NQR_line_MHz": 10.4}, "Si": {"Vzz_1e21_V_per_m2": -1.63, "asymmetry": 0.66}}}, "structure": {"cell": {"a": 3.971, "c": 7.556}, "sites": [["Y", "2g", 0, 0.5, 0.3463], ["Ta", "1a", 0, 0, 0], ["Mn", "1b", 0.5, 0.5, 0], ["Si", "2g", 0, 0.5, 0.7718]], "relaxed_in": "r²SCAN", "starting_structure": "a calculated one from the Open Quantum Materials Database"}, "ground_state": {"method": "r²SCAN", "program": "dft", "energy_above_hull_meV_per_atom": 62, "magnetic_order": "ferromagnetic"}, "notes_on_the_results": {"notes": ["By Löwdin's projections, Mn's d orbitals hold 5.66 electrons, and dxy + dx²−y² − (dxz + dyz)/2 − dz² is +0.12, with z along the axis of Vzz. These counts move charge from anions to cations, so they compare only between sites with like neighbours, and to about 0.03 electron. A positive imbalance makes Vzz more positive, but uneven p orbitals, which aren't counted, often outweigh it.", "At Y, Ta and Si, a coarser mesh of k-points may change the gradient by up to a quarter, or by 0.04 × 10²¹ V/m² where it is small.", "Where the asymmetry is near 1, Vzz's sign and axis say little."]}, "run_times": {"this_property": ["r²SCAN single point with electric field gradients, 2 runs (6 atoms, spin-polarised): 27 s (1,536 k-points) and 42 s (3,388 k-points) on 16 vCPUs (AMD EPYC).", "r²SCAN single point (6 atoms, 810 k-points, spin-polarised): 1.9 min on 4 vCPUs (Intel Xeon).", "Together these used 26 vCPU-minutes."]}}